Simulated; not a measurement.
{"formula": "SrBi2ScO6", "space_group": "R3", "property": "relaxed structure and formation energy", "method": {"name": "r²SCAN", "program": "dft", "known_error": "On oxides and halides in our tests, it missed measured formation enthalpies by 0.07 eV per atom and volumes by 1% on average. Its competing phases and elements may have used any of our builds. Put on one zero, their energies agreed within 0.13 meV per atom in nine of ten, but about one magnetic run in fifty ended in another state."}, "notes": ["A learned potential took the relaxation's first steps, and DFT finished it. No distortion of lower symmetry was looked for, except any that an order of spins or orbitals brings, so the crystal may be unstable against one.", "The hull is built from a list of measured and predicted phases of these elements, in the same method. Most of those were relaxed by a learned potential and then loosely by DFT, which in a few left the potential's cell as it was.", "In our tests the cohesive energies of 22 transition metals missed by 0.4 eV per atom on average, and a compound carries its elements' errors in proportion.", "Without spin–orbit coupling, which lowers free atoms of Tl, Pb, Bi and Po, the cohesive energy is too high.", "The states at the Fermi level are averaged over about 0.1 eV.", "A label such as Bi1 counts that element's sites, in the structure's order.", "Our list of phases has no other structure of this formula, so none was compared.", "Without a U, r²SCAN can turn an insulating oxide or halide with moments into a metal.", "r²SCAN can give a metal moments that are too large, or that the real one lacks, and can choose the wrong order."], "caution": "Some of these results are doubtful; see the notes after them.", "values": {"formation_energy_eV_per_atom": -2.172, "energy_above_hull_meV_per_atom": 129, "cohesive_energy_eV_per_atom": 4.92, "band_gap_eV": 0.0, "states_at_fermi_level_per_eV_per_atom": 0.06, "unenhanced_sommerfeld_coefficient_mJ_per_K2_per_mol_of_atoms": 0.14, "density_g_per_cm3": 7.09, "volume_Å3_per_atom": 15.15, "magnetic_order": "ferromagnetic", "kind_of_order_is_decided_in_this_method": false, "net_moment_μB_per_formula_unit": 0.97, "formation_energy_with_spin_orbit_eV_per_atom": -2.076, "band_gap_with_spin_orbit_eV": 0.0, "states_at_fermi_level_with_spin_orbit_per_eV_per_atom": 0.06, "dimensions_of_bonding": 3, "is_polar": true, "nearest_neighbours_Å": {"Sc–O": 2.1, "Bi–O": 2.24, "Sr–O": 2.44}, "neighbours": {"Sr": "6 O (3 at 2.44 and 3 at 2.62 Å) [SrO₆ octahedron, angles 72 to 111°]", "Bi1": "6 O (3 at 2.24 and 3 at 2.29 Å) [BiO₆ octahedron, angles 76 to 102°]", "Bi2": "6 O (3 at 2.34 and 3 at 2.41 Å) [BiO₆ octahedron, angles 72 to 105°]", "Sc": "6 O (3 at 2.10 and 3 at 2.20 Å) [ScO₆ octahedron, angles 77 to 103°]", "O1": "1 Sc at 2.10 Å, 2 Bi at 2.29 and 2.41 Å and 1 Sr at 2.62 Å", "O2": "1 Sc at 2.20 Å, 2 Bi at 2.24 and 2.34 Å and 1 Sr at 2.44 Å"}, "shortest_distances_of_other_pairs_Å": {"Bi–Sc": 3.24, "Sr–Bi": 3.36}, "lowest_mixture_of_other_formulas": [{"formula": "Sr2BiScO6", "space_group": "P2_1/c", "share_of_atoms": 0.5, "formation_energy_eV_per_atom": -2.676, "structure_is_from": "Alexandria"}, {"formula": "Bi2O3", "space_group": "P2_1/c", "share_of_atoms": 0.375, "formation_energy_eV_per_atom": -1.284, "structure_is_from": "the Materials Project"}, {"formula": "Sc2O3", "space_group": "Ia-3", "share_of_atoms": 0.125, "formation_energy_eV_per_atom": -3.857, "structure_is_from": "the Materials Project"}], "energy_above_that_mixture_meV_per_atom": 129}, "structure": {"cell": {"a": 5.852, "c": 15.33}, "sites": [["Sr", "3a", 0, 0, 0], ["Bi", "3a", 0, 0, 0.2193], ["Bi", "3a", 0, 0, 0.7286], ["Sc", "3a", 0, 0, 0.5173], ["O", "9b", 0.0124, 0.3836, 0.7918], ["O", "9b", 0.0827, 0.7046, 0.2837]], "relaxed_in": "r²SCAN", "before_relaxation": {"source": "a calculated one from the Alexandria database", "space_group": "R3", "cell": {"a": 5.886, "c": 15.654}, "sites": [["Sr", "3a", 0, 0, 0], ["Bi", "3a", 0, 0, 0.2173], ["Bi", "3a", 0, 0, 0.7267], ["Sc", "3a", 0, 0, 0.5168], ["O", "9b", 0.009, 0.3741, 0.7905], ["O", "9b", 0.0796, 0.703, 0.2812]]}}, "notes_on_the_results": {"notes": ["The values with spin–orbit coupling rest on a further run, with no atom moved and the spins started along c. All the others leave it out. In our tests on four compounds of Pb, formation energies lay 0.12 eV per atom below measured enthalpies on average without the coupling, and 0.03 below with it. The coupling's change in the states at the Fermi level is only rough, above all near a band's edge, since its tetrahedra aren't corrected for the bands' curvature. The states vary steeply with energy near the Fermi level, so their average can be far from the density at that level itself.", "Through its 6 O, Sr shares a face with 1 Bi, edges with 3 Bi, and corners with 3 Bi and 6 Sc. Through its 6 O, Bi1 shares a face with 1 Sr, edges with 3 Sc, and corners with 3 Sr and 6 Bi (Bi–O–Bi 124 to 142°). Through its 6 O, Bi2 shares a face with 1 Sc, edges with 3 Sr, and corners with 6 Bi (Bi–O–Bi 124 to 142°) and 3 Sc. Through its 6 O, Sc shares a face with 1 Bi, edges with 3 Bi, and corners with 6 Sr and 3 Bi.", "The formation energy is relative to fcc Sr (ferromagnetic in r²SCAN, unlike the real metal; the moments lower that metal by about 8 meV per Sr atom), rhombohedral Bi, hcp Sc (ferromagnetic in r²SCAN, unlike the real metal; the moments lower that metal by about 40 meV per Sc atom) and O₂ molecules.", "The magnetic order is undecided, since the lowest states are too close to rank with confidence.", "It has no gap, as the valence and conduction bands overlap, by at least 0.23 eV.", "With spin–orbit coupling it has no gap, as the valence and conduction bands, of both spins together, overlap by at least 0.24 eV. Without it there is none, as they overlap by at least 0.23 eV. The two overlaps come from different k-points, so a change in them needn't all be the coupling's.", "By the formula's charges, its Bi has a partly filled s shell, so in the real crystal those ions may split into two valences, and have no moments. In our tests the lowest forms of BaBiO₃, SrBiO₃ and BiO₂ had two Bi sites and no moments."]}, "run_times": {"relaxation_and_ground_state": ["The learned potential PET-MAD, first guess at the structure, which DFT may not use (10 atoms): 16 s on 4 vCPUs (AMD EPYC).", "r²SCAN single point, 3 runs (10 atoms): from 9 s (4×4×4 k-mesh, spin-polarised) to 16 s (6×6×6 k-mesh, spin-polarised, light settings) on 4 vCPUs (AMD EPYC), summing to 36 s.", "r²SCAN single point, 8 runs (spin-polarised): from 11 s (20 atoms, 108 k-points, light settings) to 95 s (20 atoms, 350 k-points) on 16 vCPUs (AMD EPYC), summing to 3.9 min.", "r²SCAN relaxation (10 atoms, 320 k-points, spin-polarised, 8 steps): 24 s on 16 vCPUs (AMD EPYC).", "r²SCAN single point with band energies, 4 runs (10 atoms, 700 k-points, spin-polarised): from 16 s (bands at 13 k-points) to 38 s (bands at 246 k-points) on 16 vCPUs (AMD EPYC), summing to 91 s.", "r²SCAN single point with density of states (10 atoms, 5×5×5 k-mesh, 10×10×10 k-mesh for the density of states, spin-polarised): 14 s on 16 vCPUs (AMD EPYC).", "r²SCAN+SOC single point with density of states (10 atoms, 5×5×5 k-mesh, 10×10×10 k-mesh for the density of states): 60 s on 16 vCPUs (AMD EPYC).", "r²SCAN+SOC single point with band energies (10 atoms, 5×5×5 k-mesh, bands at 16 k-points): 22 s on 16 vCPUs (Intel Xeon).", "Together these used 2.0 vCPU-hours."]}}